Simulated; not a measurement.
{"formula": "CuN3", "space_group": "I4_1/amd", "property": "relaxed structure and ground state", "method": {"name": "BLYP", "program": "dft", "in_general": "The crystal is relaxed with density functional theory in a plane-wave PAW code, using BLYP, a GGA functional, with spin. DFT starts from a learned potential's guess (PET-MAD or PET-OMat) where that lies near the starting structure, and from the starting structure too where the guess goes far. A few collinear magnetic orders are tried wherever a moment survives, and the relaxation keeps the starting symmetry unless such an order lowers it. All this is at 0 K, for perfectly ordered crystals, without zero-point energy, spin–orbit coupling, a Hubbard U or long-range dispersion forces."}, "caution": "Some of these results are doubtful; see the notes after them.", "values": {"volume_Å3_per_atom": 60.52, "density_g_per_cm3": 0.72, "formation_energy_eV_per_atom": 0.596, "band_gap_eV": 2.9, "least_direct_gap_eV": 2.9, "magnetic_order": "none"}, "structure": {"origin_choice": 2, "cell": {"a": 18.216, "c": 5.836}, "sites": [["Cu", "8c", 0, 0, 0], ["N", "8d", 0, 0, 0.5], ["N", "16h", 0, 0.0171, 0.694]], "relaxed_in": "BLYP", "starting_structure": "a measured one from the Crystallography Open Database", "before_relaxation": {"space_group": "I4_1/a", "origin_choice": 2, "cell": {"a": 8.653, "c": 5.594}, "sites": [["Cu", "8c", 0, 0, 0], ["N", "8d", 0, 0, 0.5], ["N", "16f", 0.077, 0.077, 0.375]]}}, "measured": ["The calculation began from the structure of COD 2310148 (Wilsdorf, Acta Crystallographica, 1948, doi:10.1107/S0365110X48000314)."], "notes_on_the_results": {"notes": ["Relaxed CuN₃: space group I4_1/amd, 16 atoms in the primitive cell, 60.52 Å³ per atom, 0.72 g/cm³", "The crystal began in space group I4_1/a with 16 atoms in the primitive cell, and ended within 0.03 Å of this higher symmetry.", "Neighbours: Cu has 2 N at 1.81 Å (180° apart). N1 has 2 N at 1.17 Å (180° apart). N2 has 1 N at 1.17 Å and 1 Cu at 1.81 Å (N–N–Cu 155°).", "The strongest bonds, judged by their lengths, form chains, and the shortest contact between those is Cu–N at 6.23 Å.", "DFT ends in this structure from the starting structure. From a learned potential's guess it ends in another form, which isn't clearly lower.", "Formation energy: 0.596 eV per atom, from fcc Cu (space group Fm-3m) and N₂ molecules.", "Magnetism: no moments survive from a start with parallel spins.", "Band gap (BLYP): 2.90 eV, direct, at Γ."]}, "run_times": {"this_calculation": ["The learned potential PET-MAD, first guess at the structure, which DFT may not use (16 atoms): 13 s on 4 vCPUs (Intel Xeon).", "BLYP single point, 2 runs (16 atoms, 45 k-points, spin-polarised): 6 to 7 s each on 4 vCPUs (AMD EPYC).", "BLYP relaxation, unconverged, 3 runs (16 atoms): from 84 s (45 k-points, 30 steps) to 2.7 min (24 k-points, 40 steps) on 4 vCPUs (AMD EPYC), summing to 6.8 min.", "BLYP relaxation, 5 runs (16 atoms): from 9 s (12 k-points, 2 steps) to 3.0 min (24 k-points, 34 steps) on 4 vCPUs (AMD EPYC), summing to 5.0 min.", "BLYP relaxation, 2 runs (16 atoms, 2 steps): 9 s (81 k-points) and 13 s (40 k-points) on 16 vCPUs (AMD EPYC).", "BLYP single point with band energies (16 atoms, 12 k-points, bands at 40 k-points): 20 s on 16 vCPUs (AMD EPYC).", "BLYP single point with band energies (16 atoms, 12 k-points, bands at 3 k-points): 8 s on 4 vCPUs (AMD EPYC).", "Together these used 60 vCPU-minutes."]}}